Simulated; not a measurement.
{"step": "Ni(dmap)* + H* → Ni* + Hdmap*", "abbreviations": {"Hdmap": "1-dimethylamino-2-propanol, C5H13NO", "dmap": "1-dimethylamino-2-propoxide, C5H12NO"}, "face": "NiSi(111)", "about": "Part of a network of reactions for the thermal atomic layer deposition of NiSi on itself. The slab was cut from the crystal at rev-vdW-DF2's lattice (a = 5.156, b = 3.364, c = 5.600 Å), and is 8.2 Å thick, with its lowest 57% of atoms held and Ni and Si outermost. In rev-vdW-DF2 it had the lowest surface energy, by only 1 to 3%, of 39 endings of 9 low-index faces that aren't polar, each in its smallest cell, at chemical potentials midway between those of the film's equilibria with its two neighbouring solids. In rev-vdW-DF2's tests of this slab with Cl, CO and an adatom, a finer k-mesh than the energies' moved an energy of adsorption by up to 0.01 eV (0.8%), a wider cell (where the site was the same) by 0.009 eV (0.7%), and more held layers by 0.03 eV (2.3%), where the percentages are of those energies' mean size.", "method": "Plane-wave PAW DFT in our DFT code. rev-vdW-DF2 made the structures and vibrations, from starts that learned potentials proposed, and r²SCAN+rVV10, optB88-vdW and RPBE are single points on those structures. optB88-vdW is close kin to rev-vdW-DF2, so their agreement shows little, and RPBE has no dispersion, so it binds large fragments too weakly. A star marks what is adsorbed. Each fragment is alone in its cell on a clean face, where a film that grows is crowded and rough. Energies are electronic, with no zero-point energy unless they say so. The slab is Ni42Si48, with its lowest 51 atoms held, in a cell of 1.16 nm² by 27.5 Å, with a dipole correction. Its k-mesh is 2×2 shifted for structures and 3×3 shifted for energies, which are extrapolated from a Gaussian smearing of 0.2 eV. Each energy had a search for lower electronic states. rev-vdW-DF2's also tested for a magnet, and the other methods have spin only where it found one. Wavenumbers are with the slab held still, so by the reduced mass the stretch of a bond to one of its atoms is too low, by up to about half where that atom is much the lighter. Reactants and products are each at their lowest found, and apart, from runs that aren't among those timed here. Atoms count as bonded within 1.22 times the sum of their covalent radii plus 0.1 Å, and hollows of different stacking aren't told apart.", "search": "The learned potential PET-MAD began 64 scans, and refined the lowest. Another learned potential climbed from 32 copies of the lowest tops. DFT tried 3 of the lowest paths, and a lower one may exist. Moves between sites and conformers are taken to be faster than the step. One calculator jumped between all these structures, which is the likely cause of any warning on its trajectory's energy.", "known_errors": ["Against 15 barriers of small molecules on Ru, Rh, Ir and NiAl, derived from measurements (three are those of functionals that match molecular beams, one of them RPBE), the mean absolute error was 0.41 eV (46% of the mean size) in rev-vdW-DF2, 0.50 (55%) in r²SCAN+rVV10, 0.35 (39%) in optB88-vdW and 0.16 (18%) in RPBE. On average rev-vdW-DF2 put the 7 from the gas 0.56 eV (77%) too low, the 5 splittings on the surface 0.29 eV (31%) too low and the 3 recombinations 0.28 eV (22%) too high. In rev-vdW-DF2, 29 differences between them of over 0.2 eV (0.87 on average) were 58% off, and 86% had the right sign. So rev-vdW-DF2 missed our pass mark (0.2 eV and 25%, with differences under 50% off and 85% right in sign). RPBE met it. Trends between faces are barely tested. No measured case had a halogen, a precursor or a large ligand, or was on Mo or a silicide.", "In all 26 whole reactions that were checked against tabulated enthalpies (of metal halides, carbonyls and RuO₄), all four methods put the way from the gaseous precursor to the film too far uphill, by a mean 1.6 to 1.9 eV a molecule (47% to 57% of the mean size). Their spread doesn't show this error, and how it's shared among the steps is unknown.", "A random 162 steps were searched again on PET-MAD alone, about three times as hard and from another seed. In rev-vdW-DF2 its top was over 0.1 eV lower (about 14% of a typical barrier) in 24, and that much higher in 11. Only 10 of the lower ones were converged saddles that lead to the products, and those were at most 0.5 eV lower.", "As a test of the program alone, VASP made r²SCAN+rVV10 single points on the same structures for 1099 steps of smaller fragments without spin. Its barriers differed from our DFT code's by a mean 0.004 eV (0.6% of their mean size), and by at most 0.03."], "outcome": "The top is a saddle that was converged on DFT's forces, with a negative curvature along its mode. DFT relaxations from its two sides gave the structures before and after it. Those could stop at 0.05 eV/Å, so either may be a shelf and no true minimum. It's the highest point of a path of several stages, not all of which DFT followed.", "top_above_the_reactants_eV": {"rev-vdW-DF2": 2.45, "r²SCAN+rVV10": 2.71, "optB88-vdW": 2.5, "RPBE": 2.48, "range": "0.26 eV, 10% of their mean size (0.26 eV without RPBE)"}, "reaction_energy_eV": {"rev-vdW-DF2": 1.74, "r²SCAN+rVV10": 1.99, "optB88-vdW": 1.81, "RPBE": 1.65, "range": "0.34 eV, 19% of their mean size (0.25 eV without RPBE)", "signs": "agree"}, "rates": {"about": "By transition-state theory, at kT/h over the highest in free energy of the top and the two sides, with no tunnelling, diffusion or count of equivalent paths. Where two fragments meet, a constant is per site, and is to be multiplied by both coverages. The adsorbate's atoms vibrate harmonically on a rigid slab, with imaginary modes and those under 50 cm⁻¹ raised to that, which understates the entropy of what is loosely bound.", "°C": [200, 300, 400], "forward": {"rev-vdW-DF2_zero_point_change_to_the_top_eV": -0.09, "rev-vdW-DF2_prefactor_over_the_top_at_300_°C_per_s": "2.3e+13", "log10_rate_constant_per_s": {"rev-vdW-DF2": [-11.9, -7.4, -4.3], "r²SCAN+rVV10": [-14.6, -9.7, -6.2], "optB88-vdW": [-12.4, -7.8, -4.6], "RPBE": [-12.2, -7.7, -4.5], "range": [2.7, 2.3, 1.9], "range_without_RPBE": [2.7, 2.3, 1.9]}}, "backward": {"rev-vdW-DF2_zero_point_change_to_the_top_eV": -0.18, "rev-vdW-DF2_prefactor_over_the_top_at_300_°C_per_s": "2.3e+12", "log10_rate_constant_per_s": {"rev-vdW-DF2": [6.7, 7.7, 8.5], "r²SCAN+rVV10": [6.7, 7.7, 8.4], "optB88-vdW": [7.0, 7.9, 8.6], "RPBE": [5.4, 6.7, 7.5], "range": [1.6, 1.2, 1.1], "range_without_RPBE": [0.3, 0.2, 0.2]}}}, "in_rev-vdW-DF2": {"apart": {"Ni(dmap)*": "Ni to 2 Ni and 3 Si; O to 1 Si", "H*": "H to 1 Si", "Ni*": "Ni to 3 Ni and 3 Si", "Hdmap*": "N to 1 Si"}, "along_the_path": {"before": {"eV_against_the_top_on_the_structures_mesh": -1.28, "parting_Ni1–N12_Å": 2.11, "forming_O8–H21_Å": 2.69, "bonded": "Ni to 2 Ni and 3 Si; O to 1 Ni and 1 Si; H to 1 Si"}, "top": {"eV_against_the_top_on_the_structures_mesh": 0.0, "parting_Ni1–N12_Å": 2.05, "forming_O8–H21_Å": 1.35, "bonded": "Ni to 2 Ni and 3 Si; O to 1 Ni; H to 1 Si"}, "after": {"eV_against_the_top_on_the_structures_mesh": -0.7, "parting_Ni1–N12_Å": 2.08, "forming_O8–H21_Å": 0.98, "bonded": "Ni to 2 Ni and 3 Si"}}, "at_the_top": {"bonds_to_the_slab_Å": {"Ni1–Si(s)": [2.26, 2.27, 2.33], "Ni1–Ni(s)": [2.5, 2.7], "O8–Ni(s)": [2.06], "H21–Si(s)": [1.7]}, "own_bonds_Å": {"C2–C6": 1.53, "C6–O8": 1.42, "C6–C9": 1.53, "Ni1–N12": 2.05, "C9–N12": 1.5, "N12–C13": 1.49, "N12–C17": 1.48}, "bader_charge_e": -0.48, "bader_charges_e": {"Ni1": -0.09, "C2": 0.02, "C6": 0.54, "O8": -1.03, "C9": 0.28, "N12": -0.92, "C13": 0.29, "C17": 0.29}, "work_function_eV": {"clean": 4.92, "with_it": 3.81}, "d_band_centre_of_the_bonded_atoms_when_clean_eV": -2.1, "largest_move_of_a_slab_atom_Å": 0.24, "wavenumbers_cm-1": "1225i 46 60 66 114 136 163 178 193 223 230 242 259 270 309 335 351 367 435 483 503 541 740 809 847 889 916 971 996 1040 1071 1087 1114 1156 1160 1212 1267 1286 1316 1339 1343 1358 1385 1407 1421 1428 1430 1435 1444 1446 1455 2864 2879 2887 2894 2932 2967 2997 2998 3002 3021 3044 3045", "structure_Å": "Ni1 0.00 0.00 0.57; C2 -3.88 -1.11 3.47; H3 -3.69 -1.51 4.48; H4 -3.92 -1.94 2.76; H5 -4.86 -0.61 3.48; C6 -2.80 -0.10 3.05; H7 -2.79 0.72 3.80; O8 -3.13 0.47 1.80; C9 -1.44 -0.81 3.10; H10 -1.49 -1.76 2.53; H11 -1.27 -1.06 4.16; N12 -0.24 -0.06 2.61; C13 0.94 -0.74 3.21; H14 0.99 -1.78 2.87; H15 0.86 -0.71 4.32; H16 1.86 -0.22 2.90; C17 -0.26 1.35 3.07; H18 -0.34 1.39 4.17; H19 0.68 1.83 2.76; H20 -1.10 1.88 2.62; H21 -3.37 1.78 1.59; Ni(s) 1.18 0.96 -1.42; Si(s) -0.88 1.82 -0.60; Si(s) -1.18 -1.73 -0.28; Ni(s) -2.59 0.19 -0.17; Si(s) 2.08 -0.73 0.03; Si(s) -3.30 2.58 0.09"}}, "run_times": ["a search for a fragment's poses with the learned potential PET-MAD (110 atoms): 758 s on 16 vCPUs (Intel Xeon).", "a search for a step's saddles with the learned potential PET-MAD (111 atoms): 6,649 s on 16 vCPUs (Intel Xeon).", "rev-vdW-DF2 search for a saddle and its ends in our DFT code, with the learned potential PET-MAD choosing the steps (111 atoms): 1,408 s on 16 vCPUs (AMD EPYC).", "rev-vdW-DF2 relaxation of a slab in our DFT code (90 atoms): 40 s on 16 vCPUs (AMD EPYC).", "rev-vdW-DF2 single point on a slab in our DFT code, with a search for lower electronic states, 3 runs (90 to 111 atoms): 25 to 597 s each on 16 vCPUs (AMD EPYC, Intel Xeon).", "r²SCAN+rVV10 single point on a slab in our DFT code, with a search for lower electronic states, 2 runs (90 to 111 atoms): 171 to 174 s each on 16 vCPUs (AMD EPYC).", "optB88-vdW single point on a slab in our DFT code, with a search for lower electronic states, 2 runs (90 to 111 atoms): 38 to 255 s each on 16 vCPUs (AMD EPYC, Intel Xeon).", "RPBE single point on a slab in our DFT code, with a search for lower electronic states, 2 runs (90 to 111 atoms): 40 to 51 s each on 16 vCPUs (AMD EPYC).", "searches for saddles and their ends with a learned potential, and not DFT (111 atoms): 31 s on one shared H100.", "rev-vdW-DF2 force constants of an adsorbate by finite differences in our DFT code, 4 runs (111 atoms): 534 to 1,021 s each on 16 vCPUs (AMD EPYC, Intel Xeon)."]}